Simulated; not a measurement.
{"formula": "YCu3Co4O12", "space_group": "Im-3", "property": "band gap under pressure", "method": {"name": "r²SCAN+U (U = 2.3 eV on Co), from cells of slightly less and more volume with the shape and atoms relaxed, at 0 K", "program": "dft", "known_error": "In our tests of r²SCAN on nine mostly stiff crystals without moments, the gap's dE/d ln V was on average 1.0 eV from the measured one and its dE/dP 7 meV per GPa, though a soft crystal's error per GPa can be many times that."}, "notes": ["The remaining notes are on the crystal's structure and ground state.", "r²SCAN binds monovalent Cu in oxides too weakly against divalent Cu and the metal, by about 0.1 eV for each Cu atom in our test against measurement. So it makes Cu₂O unstable against CuO and Cu, though the real one is stable.", "In a compound of low-spin Fe, Co or Ni without moments, the gap in r²SCAN+U can be too wide as well as too narrow."], "caution": "The crystal's structure or ground state is in some doubt; see the notes after the results.", "values": {"gap_slope_with_pressure_meV_per_GPa": 6.8, "gap_slope_with_log_volume_eV": -1.69, "least_direct_gap_slope_with_log_volume_eV": -1.67, "hydrostatic_bulk_modulus_GPa": 249}, "structure": {"cell": {"a": 7.091}, "sites": [["Y", "2a", 0, 0, 0], ["Cu", "6b", 0, 0.5, 0.5], ["Co", "8c", 0.25, 0.25, 0.25], ["O", "24g", 0, 0.1727, 0.3053]], "relaxed_in": "r²SCAN+U (U = 2.3 eV on Co)", "starting_structure": "a calculated one from the Materials Project"}, "ground_state": {"method": "r²SCAN+U", "program": "dft", "energy_above_hull_meV_per_atom": 13, "band_gap_eV": 0.94, "magnetic_order": "none"}, "notes_on_the_results": {"notes": ["With 2% less and more volume (steps of 0.02 in ln V), and the shape and atoms relaxed, the pressure changes by +5.21 and −4.75 GPa, which is a bulk modulus of 249 GPa.", "The r²SCAN+U gap changes by +34 meV when squeezed and by −33 meV when stretched, so dE/d ln V is −1.69 eV and dE/dP is 6.8 meV per GPa.", "The gap stays direct, so the least direct gap has nearly the same slope.", "The remaining notes are on the crystal's structure and ground state.", "One compound that might be among its lowest competing phases, Cu₅Co₁₉O₃₂ (structure by analogy, space group R3m, with 56 atoms in its primitive cell), went uncalculated, so the energy above the hull may be too low."]}, "run_times": {"this_property": ["r²SCAN+U relaxation in a fixed cell, 6 runs (20 atoms, 6×6×6 k-mesh): from 15 s (2 steps) to 22 s (4 steps) on 16 vCPUs (AMD EPYC), summing to 1.9 min.", "r²SCAN+U single point with band energies, 3 runs (20 atoms, 6×6×6 k-mesh, bands at 45 k-points): 9 to 12 s each on 16 vCPUs (AMD EPYC), summing to 33 s.", "Together these used 39 vCPU-minutes."]}}